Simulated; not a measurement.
{"material": "amorphous B₅₀Si₅₀ oxynitride with 8% N", "nominal_atomic_percent": {"B": 18.64, "N": 5.02, "O": 57.71, "Si": 18.64}, "how_its_cells_were_made": "The learned potential PET-MAD-S 1.6 cooled 6 melts of about 102 atoms (starting temperature 4200 to 4500 K) at 120 K/ps, with its pressure corrected to DFT's, to 45% of their starting temperature, and then to 300 K in a few ps. VASP, in r²SCAN+rVV10 without spin, then relaxed each glass's atoms and volume at 0 K. Springs kept the hot anions from pairing. So fast a quench leaves more disorder than a real glass has, and the composition may really crystallise or unmix.", "caution": "Some of these results are doubtful; see the notes after them.", "cell": "Number 5 of 6. One cell's values scatter about the glass's.", "atoms_in_the_cell": {"B": 19, "N": 5, "O": 59, "Si": 19}, "structure": {"method": "A learned potential's quench, last relaxed in r²SCAN+rVV10 by our DFT code.", "cubic_cell_side_angstrom": 11.356, "positions_angstrom": {"B": [[6.56, 0.51, 7.95], [0.38, 9.34, 6.19], [1.76, 11.19, 8.82], [0.88, 5.28, 4.27], [1.95, 8.97, 0.87], [5.92, 1.21, 3.76], [10.86, 10.12, 4.04], [5.5, 6.26, 4.69], [0.86, 11.01, 11.22], [5.15, 8.06, 2.86], [10.93, 3.58, 11.06], [11.14, 5.76, 6.36], [1.17, 10.66, 2.31], [3.08, 2.33, 5.54], [4.33, 2.82, 1.52], [5.37, 10.15, 6.77], [9.84, 7.9, 6.54], [8.14, 8.3, 11.21], [0.01, 1.33, 8.2]], "N": [[5.21, 6.98, 3.53], [5.18, 4.82, 4.95], [6.18, 6.67, 5.93], [5.78, 0.28, 2.9], [1.53, 10.31, 0.93]], "O": [[3.53, 2.4, 6.67], [7.69, 9.8, 2.3], [0.77, 5.18, 5.62], [10.53, 6.89, 5.9], [7.32, 1.63, 7.77], [2.07, 0.03, 3.05], [8.4, 0.62, 10.76], [10.24, 2.4, 11.08], [6.79, 4.17, 7.23], [2.14, 5.96, 0.98], [3.06, 6.08, 9.78], [8.96, 3.56, 8.51], [0.42, 10.09, 5.05], [8.95, 7.62, 3.0], [1.56, 8.86, 6.66], [1.52, 0.13, 10.13], [0.15, 4.41, 3.52], [4.94, 2.83, 0.3], [11.1, 4.27, 9.9], [4.44, 5.32, 7.62], [1.99, 8.3, 2.1], [8.13, 9.41, 10.41], [9.55, 9.86, 4.26], [6.54, 11.15, 9.12], [5.13, 9.15, 2.16], [10.54, 9.04, 6.81], [9.54, 3.08, 2.51], [2.64, 2.3, 4.31], [11.16, 6.81, 1.88], [7.28, 4.22, 3.3], [1.65, 6.22, 3.66], [8.89, 5.44, 1.56], [0.68, 2.09, 2.53], [8.52, 7.79, 6.82], [7.27, 8.79, 4.69], [6.97, 7.67, 0.16], [1.06, 0.5, 7.84], [6.63, 3.2, 9.7], [5.77, 0.09, 6.92], [5.54, 6.92, 9.39], [10.88, 11.27, 0.02], [11.29, 10.34, 2.77], [3.56, 7.82, 7.88], [0.05, 4.06, 0.88], [10.33, 0.82, 8.95], [10.75, 5.23, 7.55], [6.28, 9.16, 7.05], [9.31, 7.81, 0.36], [2.2, 8.27, 11.07], [6.13, 5.2, 11.31], [4.43, 7.1, 0.4], [4.83, 3.59, 2.54], [4.09, 9.86, 6.36], [0.0, 2.63, 7.8], [3.19, 2.09, 1.72], [7.52, 3.25, 0.86], [2.69, 10.25, 8.53], [5.98, 2.27, 4.51], [6.24, 10.75, 0.35]], "Si": [[6.3, 3.61, 11.22], [5.68, 5.14, 6.57], [7.42, 3.14, 8.3], [7.07, 8.08, 6.15], [6.22, 10.39, 1.93], [1.38, 6.78, 2.17], [8.37, 9.02, 3.54], [2.18, 1.63, 2.89], [5.8, 3.78, 3.81], [9.57, 6.9, 1.69], [4.13, 6.53, 8.63], [2.97, 9.2, 7.33], [9.95, 0.93, 10.52], [10.53, 3.9, 8.42], [11.12, 3.4, 2.34], [7.31, 10.81, 10.49], [2.93, 6.82, 11.22], [8.29, 4.02, 2.06], [5.8, 6.73, 10.98]]}}, "density": {"method": "The volume that VASP's r²SCAN+rVV10 gave after the learned potential's quench.", "known_error": "It was 4% from the measured density (root mean square) in 45 oxide glasses and dense films.", "g_per_cm3": 1.99}, "thermal_conductivity": {"method": "Calculated by the harmonic theory of Allen and Feldman, in r²SCAN+rVV10 without spin, by our plane-wave PAW DFT code. That relaxed the cell's atoms again at its volume, to 0.003 eV/Å, and found its force constants by perturbation theory, at 500 eV and Γ. They were interpolated to 4×4×4 wavevectors, with the long-ranged forces of the Born charges. A mode's diffusivity sums its couplings to the others by the heat flux, and we gave that sum's delta function a Gaussian's standard deviation of 1.7 meV, which is four spacings of the lower half of the modes. The modes have Bose–Einstein statistics, and the structure is frozen at every temperature. Anharmonicity, the long free paths of sound waves, any electrons' heat and a film's interfaces are left out.", "known_error": "It usually reads low, and it failed its check on films. For about 55 bulk oxide glasses at room temperature, it gave a median 0.8 of the measured value, and 0.65 to 1.1 for eight in ten. About a quarter of those were measured as diffusivities, which we multiplied by our own heat capacities. For 19 oxide and nitride films the median was 0.8 too, but that range was 0.5 to 1.6, and it predicted the changes between one laboratory's films no better than assuming none. In–Zn and In–Ga–Zn oxides read 0.45 to 0.75, and no oxide of Hf or Zr could be checked. Other temperatures are nearly unchecked, and the cold values can be much lower still, as Si₃N₄'s was at 100 K.", "cautions": ["Some of these results are doubtful; see the notes after them."], "at_300_k_w_per_m_k": 0.668, "along_x_y_and_z_at_300_k_w_per_m_k": [0.7, 0.652, 0.65], "by_temperature_w_per_m_k": {"100 K": 0.339, "150 K": 0.456, "200 K": 0.544, "250 K": 0.613, "300 K": 0.668, "400 K": 0.749, "500 K": 0.804, "600 K": 0.843}, "notes_on_the_results": {"cautions": ["In this cell, some interpolated modes away from Γ are imaginary, and are left out."]}}, "dielectric_response": {"method": "Perturbation theory in r²SCAN+rVV10 by our DFT code, on a shifted 2×2×2 mesh, with the ions' part from the harmonic modes at Γ. One soft mode can dominate that part in a cell.", "known_error": "These weren't themselves checked against measurements. In 356 oxide cells both constants were a median 2% above those of a method in VASP, whose static constant erred by about 25% against measured oxides. That one was 1.6 to 1.8 times too high for five of nine films with much La or Zr, and only 0.4 to 0.6 of the four highest measured constants, those of Nb₂O₅, SrTa₂O₆, LaLuO₃ and a bismuth borate.", "electronic_dielectric_constant": 2.17, "static_dielectric_constant": 3.65, "mean_born_charges_e": {"B": 2.1, "N": -1.83, "O": -1.57, "Si": 3.27}}, "notes_on_the_results": {"caution": ["In this cell, as last relaxed in r²SCAN+rVV10 by our DFT code, boron has only two neighbours within 2 Å at 3 of 19 sites. The learned potential's fast quench often leaves such atoms, which a real glass needn't have. In r²SCAN+rVV10, cells with them typically have a harmonic mode at 1,800 to 2,100 cm⁻¹, which cells without them lack."]}, "run_times": ["r²SCAN+rVV10 relaxation, perturbation theory with a field and Allen–Feldman sums in our DFT code (102 atoms): 457 s on 16 vCPUs (AMD EPYC)."]}